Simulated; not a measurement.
{"material": "amorphous Si₆₇Mg₃₃ oxynitride with 39% N", "family": "silicate glasses and oxynitrides", "design": {"base": "Si", "second": "Mg", "second_percent": 33, "third": null, "third_percent": 0, "fourth": null, "fourth_percent": 0, "nitrogen": 39}, "nominal_atomic_percent": {"Mg": 13.76, "N": 22.73, "O": 35.56, "Si": 27.95}, "method": "One cell of this glass, which learned potentials quenched from the melt and DFT then relaxed. One cell's values scatter about the glass's. Springs kept the hot anions from pairing. So fast a quench leaves more disorder than a real glass has, and the composition may really crystallise or unmix. VASP then calculated the cells in r²SCAN+rVV10 at one k-point, without spin. A cell counts as relaxed if no force is over 0.15 eV/Å. A learned potential proposes how the ions follow a strain or a field, and directions in which it slides are pinned. That can leave one cell's modulus a fifth too high. The moduli are Voigt's averages, an upper bound. Neighbours are counted within 1.32 times the cation's usual distance to its three nearest anions, and their means are over the cations. The mean bond length averages each kind of bond's median. The formation energy is from the elements' crystals and molecules, whose runs had their own cutoff and k-meshes, with no correction. The electrons' responses are plain r²SCAN's. The spectrum is of independent electrons on a finer mesh, with the empty bands raised by HSE06's shift. Tauc's line is fitted where α is 30,000 to 200,000 per cm, and no gap is given where it ends well below the cells' lowest transitions. The index is at 633 nm, from ε∞ in a finite field, with that spectrum's dispersion.", "check_against_measurements": {"summary": "Against measurements on dense films and bulk glasses of oxides and oxynitrides, this method's mean error, and its root-mean-square error in a change, were: density 1% low and 5% (45 cases); Young's modulus 18% low and 21% (29 cases); index 1% high and 3% (34 cases); dielectric constant κ 3% low and 37% (76 cases); Tauc gap 13% low and 23% (31 cases, and 1 with no value). Over amorphous materials of all sorts, they were 1% high and 2% for 50 bond lengths, and 1% high and 13% for 53 coordination numbers. No formation energy or thermal conductivity was compared.", "properties": {"density": {"bar": "met", "least_change_taken_as_resolved": "12%"}, "Young's modulus": {"bar": "missed, with an error in a change of 21% (23% among films), against a bar of 11% and 64% for predicting no change", "least_change_taken_as_resolved": "26%"}, "refractive index": {"bar": "missed, with an error in a change of 4.1% among films, against a bar of 3.5% and 19% for predicting no change", "least_change_taken_as_resolved": "7%"}, "dielectric constant κ": {"bar": "missed, with an error in a change of 37% (45% among films), against a bar of 15% and 90% for predicting no change", "least_change_taken_as_resolved": "57%"}, "Tauc gap": {"bar": "missed, with an error in a change of 23%, against a bar of 9% and 39% for predicting no change", "least_change_taken_as_resolved": "26%"}, "mean bond length": {"bar": "missed, with an error in a change of 2.7% among films, against a bar of 2% and 22% for predicting no change", "least_change_taken_as_resolved": "4%"}, "mean coordination number": {"bar": "missed, with an error in a change of 13% (15% among films), against a bar of 10% and 69% for predicting no change", "least_change_taken_as_resolved": "17%"}}}, "atoms_in_the_cell": {"Mg": 13, "N": 22, "O": 34, "Si": 27}, "density_g_per_cm3": 2.867, "youngs_modulus_gpa": 135.084, "mean_coordination": 4.175, "mean_bond_length_angstrom": 1.818, "formation_energy_ev_per_atom": -2.2, "static_dielectric_constant": 8.353, "refractive_index": 1.762, "tauc_gap_ev": 5.183, "bulk_modulus_gpa": 81.362, "shear_modulus_gpa": 55.214, "electronic_dielectric_constant": 3.042, "hse06_gap_between_levels_at_gamma_ev": 4.149, "failures": [], "structure_from_the_learned_potential": {"cubic_cell_side_angstrom": 10.396, "positions_angstrom": {"Mg": [[0.83, 0.076, 10.351], [0.886, 0.841, 5.541], [9.273, 6.988, 10.202], [4.928, 7.106, 5.54], [3.613, 9.726, 4.736], [4.818, 3.801, 0.696], [3.887, 7.601, 2.189], [0.962, 3.668, 8.467], [5.209, 0.197, 1.34], [5.656, 2.349, 3.791], [9.44, 10.33, 7.827], [5.393, 6.282, 9.018], [0.615, 4.334, 4.98]], "N": [[6.931, 6.762, 2.381], [1.111, 9.344, 1.63], [9.595, 7.143, 1.874], [0.364, 3.082, 10.316], [3.117, 10.106, 9.482], [7.275, 7.489, 9.836], [2.171, 9.736, 6.433], [7.608, 10.255, 9.144], [7.625, 9.373, 1.55], [4.423, 5.417, 2.141], [7.207, 10.379, 4.722], [6.046, 0.816, 7.131], [3.225, 2.82, 10.272], [4.24, 1.267, 5.096], [3.418, 1.579, 7.768], [7.464, 8.721, 6.97], [5.762, 5.491, 4.678], [5.434, 1.326, 9.951], [5.081, 8.515, 0.796], [2.359, 5.159, 4.292], [9.024, 5.175, 3.914], [3.764, 2.935, 3.172]], "O": [[8.525, 7.752, 4.485], [9.251, 1.013, 0.589], [6.753, 3.992, 2.719], [1.696, 1.395, 1.431], [1.185, 7.413, 5.209], [9.686, 9.114, 9.886], [8.059, 3.43, 0.452], [3.564, 7.705, 4.216], [0.86, 0.615, 8.375], [8.605, 4.974, 8.84], [5.298, 5.97, 7.145], [3.486, 7.272, 9.498], [6.459, 1.093, 2.503], [7.47, 2.555, 8.548], [5.133, 8.982, 5.691], [5.156, 3.358, 6.473], [6.03, 4.579, 9.722], [1.944, 0.617, 3.88], [3.668, 10.034, 2.459], [9.074, 0.575, 3.393], [7.464, 4.482, 6.599], [1.681, 2.616, 5.231], [9.439, 1.073, 6.11], [10.003, 8.881, 6.491], [7.88, 2.648, 4.53], [10.203, 4.181, 6.857], [1.927, 4.199, 1.806], [0.978, 7.041, 0.022], [1.929, 7.067, 2.506], [1.387, 7.61, 7.921], [9.068, 6.566, 6.869], [9.401, 2.975, 2.431], [5.327, 8.681, 8.518], [2.039, 5.192, 8.742]], "Si": [[8.621, 6.669, 3.164], [2.102, 0.065, 2.316], [8.527, 10.005, 0.208], [4.207, 8.768, 9.731], [1.958, 6.69, 9.141], [1.821, 2.948, 0.775], [8.473, 1.146, 4.842], [7.566, 10.393, 2.974], [4.685, 1.791, 6.609], [5.914, 5.458, 3.016], [8.314, 3.785, 3.358], [0.726, 7.729, 1.59], [5.91, 4.788, 6.187], [7.474, 3.915, 9.447], [3.129, 4.486, 2.916], [9.433, 2.661, 0.832], [6.584, 1.188, 8.731], [2.387, 0.187, 7.901], [3.84, 1.511, 9.461], [6.978, 8.684, 8.64], [8.699, 7.912, 6.076], [8.857, 4.996, 7.183], [6.711, 7.922, 1.065], [2.216, 6.776, 4.119], [2.937, 2.052, 4.335], [1.189, 8.368, 6.522], [6.391, 9.849, 6.105]]}}, "structure_relaxed_by_dft": {"cubic_cell_side_angstrom": 10.371, "positions_angstrom": {"Mg": [[0.832, 0.084, 10.319], [0.873, 0.851, 5.53], [9.242, 6.925, 10.153], [4.87, 7.082, 5.544], [3.611, 9.708, 4.698], [4.818, 3.76, 0.722], [3.874, 7.575, 2.168], [0.986, 3.617, 8.42], [5.202, 0.211, 1.333], [5.649, 2.362, 3.768], [9.419, 10.312, 7.833], [5.375, 6.263, 9.019], [0.617, 4.33, 4.975]], "N": [[6.915, 6.747, 2.393], [1.111, 9.314, 1.611], [9.56, 7.116, 1.853], [0.356, 3.075, 10.279], [3.104, 10.084, 9.459], [7.257, 7.463, 9.819], [2.173, 9.719, 6.409], [7.59, 10.22, 9.121], [7.625, 9.344, 1.553], [4.412, 5.412, 2.124], [7.19, 10.344, 4.71], [6.027, 0.81, 7.112], [3.215, 2.819, 10.25], [4.239, 1.276, 5.07], [3.403, 1.59, 7.741], [7.431, 8.673, 6.948], [5.724, 5.471, 4.675], [5.427, 1.337, 9.926], [5.077, 8.5, 0.796], [2.362, 5.151, 4.287], [9.001, 5.166, 3.92], [3.752, 2.928, 3.128]], "O": [[8.536, 7.745, 4.475], [9.229, 1.011, 0.589], [6.729, 3.978, 2.722], [1.682, 1.398, 1.425], [1.163, 7.417, 5.172], [9.68, 9.093, 9.839], [8.035, 3.425, 0.471], [3.544, 7.699, 4.187], [0.857, 0.634, 8.351], [8.588, 4.973, 8.833], [5.276, 5.971, 7.146], [3.473, 7.242, 9.497], [6.452, 1.093, 2.495], [7.476, 2.545, 8.536], [5.105, 8.955, 5.674], [5.146, 3.36, 6.491], [6.008, 4.557, 9.707], [1.939, 0.605, 3.874], [3.665, 10.022, 2.452], [9.072, 0.583, 3.403], [7.445, 4.49, 6.597], [1.675, 2.617, 5.201], [9.407, 1.078, 6.121], [9.981, 8.873, 6.491], [7.85, 2.646, 4.531], [10.183, 4.154, 6.842], [1.902, 4.209, 1.796], [0.961, 7.014, 10.367], [1.919, 7.035, 2.481], [1.422, 7.58, 7.88], [9.084, 6.554, 6.867], [9.385, 2.964, 2.439], [5.304, 8.653, 8.504], [2.042, 5.155, 8.702]], "Si": [[8.605, 6.653, 3.16], [2.09, 0.066, 2.306], [8.516, 9.972, 0.206], [4.189, 8.747, 9.717], [1.959, 6.652, 9.11], [1.809, 2.955, 0.766], [8.444, 1.143, 4.85], [7.565, 10.371, 2.966], [4.673, 1.796, 6.589], [5.892, 5.452, 3.016], [8.293, 3.779, 3.357], [0.715, 7.699, 1.566], [5.889, 4.787, 6.186], [7.457, 3.905, 9.436], [3.114, 4.486, 2.897], [9.415, 2.656, 0.837], [6.577, 1.18, 8.706], [2.384, 0.194, 7.877], [3.834, 1.521, 9.433], [6.957, 8.65, 8.62], [8.682, 7.894, 6.068], [8.846, 4.985, 7.173], [6.703, 7.898, 1.074], [2.2, 6.763, 4.096], [2.935, 2.052, 4.306], [1.188, 8.355, 6.497], [6.367, 9.817, 6.09]]}}, "run_times": ["melt and quench on the learned potential PET-MAD-S 1.6 (with VASP's single points, to correct its pressure), 6 runs (96 to 98 atoms): 5,768 to 7,995 s each on 4 vCPUs (AMD EPYC).", "r²SCAN+rVV10 relaxation in VASP, 6 runs (96 to 98 atoms): 215 to 400 s each on 16 vCPUs (AMD EPYC, Intel Xeon).", "r²SCAN response to a field in VASP, 4 runs (96 to 98 atoms): 380 to 757 s each on 16 vCPUs (AMD EPYC, Intel Xeon).", "r²SCAN+rVV10 force constants in VASP, 4 runs (96 to 98 atoms): 376 to 676 s each on 16 vCPUs (AMD EPYC, Intel Xeon).", "r²SCAN+rVV10 elastic constants in VASP, 6 runs (96 to 98 atoms): 515 to 1,168 s each on 16 vCPUs (AMD EPYC, Intel Xeon).", "HSE06 levels in VASP, 4 runs (96 to 98 atoms): 70 to 120 s each on 16 vCPUs (AMD EPYC, Intel Xeon).", "r²SCAN optical spectrum in VASP, 4 runs (96 to 98 atoms): 412 to 611 s each on 16 vCPUs (AMD EPYC, Intel Xeon)."]}